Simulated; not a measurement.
{"formula": "CoSi(BO3)2", "space_group": "R-3", "property": "lattice thermal conductivity", "of": {"temperature_K": 600}, "method": {"name": "the phonons' Boltzmann equation with three-phonon, four-phonon and isotope scattering but none by spins, and wave-like tunnelling between branches, on forces from r²SCAN+U", "program": "The DFT code, phono3py 4.13 and FourPhonon 1.3, with our own scripts for the force constants", "known_error": "In our test of r²SCAN near 300 K on 44 crystals that are bonded in three dimensions, it lay typically 13% above single crystals' measured values and 50% above polycrystals', and one in ten was off by a factor of 2. None of those was a metal or a magnet, or held hydrogen."}, "notes": ["The crystal is taken as perfectly ordered, and any mixing of its elements on one kind of site, as in a solid solution, would usually lower the conductivity, and greatly if their masses differ widely.", "The conductivity is a mean over directions, for the perfect lattice as it is at 0 K, whether or not that survives to this temperature.", "The force constants were fitted to the forces in 142 randomly displaced supercells, with Born charges found by perturbation theory with PBEsol+U, on the crystal as relaxed in that, with a U of 3.32 eV on Co.", "The forces are those of the ferromagnetic state that was calculated, at 0 K. Heat that the spins carry is left out, and so is their scattering of phonons. That scattering would lower the lattice's part, above all where the spins are disordered. In our test at 300 K, MnF₂, MnO and MnTe, and NiO and Fe₂O₃ with a U, came out at 0.7 to 1.4 times their measured conductivities, but Cr₂O₃ at 3.4 times.", "The strongest bonds set the cubic forces' share, which says little of a loosely held atom.", "The carriers' medians are weighted by the heat that each mode carries, and that of the free path needn't be the product of the other two. These medians follow whichever modes still carry the heat, so more scattering can raise them.", "Branches are counted from the lowest at each wavevector.", "The phonons' mesh has 1,089 wavevectors, and a listed mode's share of the heat is that of all its equivalent wavevectors together. The modes nearest Γ also stand for the longer waves that the mesh misses, so their shares, and those of the lowest frequencies, depend on the mesh.", "Tunnelling between branches is in the conductivity, and is left out of the shares of the heat and of the medians.", "The heat capacity and the diffusivity too are the vibrations' alone.", "Wavevectors q are in the reciprocal axes of the conventional cell.", "The remaining notes are on the crystal's structure and ground state.", "In our tests on oxides, the gap in r²SCAN with a U missed measured ones by 0.5 eV on average, and was about as often too wide as too narrow.", "r²SCAN+U can choose the wrong magnetic order, or give one to a crystal that really has none."], "caution": "The crystal's structure or ground state is in some doubt; see the notes after the results.", "structure": {"cell": {"a": 4.502, "c": 14.082}, "sites": [["Co", "3a", 0, 0, 0], ["Si", "3b", 0, 0, 0.5], ["B", "6c", 0, 0, 0.2392], ["O", "18f", 0.0378, 0.3226, 0.241]], "relaxed_in": "r²SCAN+U (U = 2.3 eV on Co)", "starting_structure": "a guess, made by putting other elements into a structure that a learned potential had relaxed, and scaling its cell"}, "values": {"conductivity_W_per_m_K": 9.8, "conductivity_by_axis_W_per_m_K": {"a": 11, "b": 11, "c": 7.3}, "isotopically_pure_conductivity_W_per_m_K": 9.9, "conductivity_in_100_nm_grains_W_per_m_K": 7.6, "conductivity_by_axis_within_one_100_nm_grain_W_per_m_K": {"a": 8.8, "b": 8.8, "c": 5.3}, "frequency_below_which_heat_is_carried_in_100_nm_grains_cm-1": {"50%": 150, "90%": 472}, "percent_of_heat_by_the_lowest_three_branches_in_100_nm_grains": 62, "lattice_thermal_diffusivity_mm2_per_s": 2.4, "isochoric_heat_capacity_MJ_per_m3_K": 4.13, "heat_carriers": {"median_free_path_nm": 17, "median_speed_km_per_s": 4.9, "median_lifetime_ps": 3.2, "percent_of_heat_capacity_that_carries_half_the_heat": 1.1}, "frequency_below_which_heat_is_carried_cm-1": {"50%": 130, "90%": 414}, "percent_of_heat_by_frequency_cm-1": {"0 to 100": 39, "100 to 200": 32, "200 to 300": 12, "300 to 400": 7, "400 to 500": 3, "500 to 600": 3, "over 600": 5}, "percent_of_heat_by_branch": {"1": 22, "2": 27, "3": 21, "4": 4, "5": 4, "6": 4, "7 to 30": 18}, "modes_that_carry_the_most_heat": [{"branch": 3, "at": "q = (1/11, 0, 0)", "equivalent_wavevectors": 6, "frequency_cm-1": 83, "speed_km_per_s": 10, "lifetime_ps": 9.6, "percent_of_heat": 5.4}, {"branch": 2, "at": "q = (1/11, 0, 0)", "equivalent_wavevectors": 6, "frequency_cm-1": 49, "speed_km_per_s": 6.3, "lifetime_ps": 19, "percent_of_heat": 4.0}, {"branch": 3, "at": "q = (0, 0, 1/3)", "equivalent_wavevectors": 2, "frequency_cm-1": 62, "speed_km_per_s": 7.7, "lifetime_ps": 29, "percent_of_heat": 3.5}, {"branch": 2, "at": "q = (1/11, 0, 1/3)", "equivalent_wavevectors": 6, "frequency_cm-1": 59, "speed_km_per_s": 5.4, "lifetime_ps": 21, "percent_of_heat": 2.9}, {"branch": 1, "at": "q = (0, 1/11, 1/3)", "equivalent_wavevectors": 6, "frequency_cm-1": 62, "speed_km_per_s": 5.4, "lifetime_ps": 16, "percent_of_heat": 2.2}, {"branch": 3, "at": "q = (0, 1/11, 1/3)", "equivalent_wavevectors": 6, "frequency_cm-1": 92, "speed_km_per_s": 8.8, "lifetime_ps": 5.6, "percent_of_heat": 2.1}, {"branch": 3, "at": "q = (1/11, 0, 1/3)", "equivalent_wavevectors": 6, "frequency_cm-1": 99, "speed_km_per_s": 9.4, "lifetime_ps": 4.6, "percent_of_heat": 1.9}, {"branch": 2, "at": "q = (1/11, 1/11, 1/3)", "equivalent_wavevectors": 6, "frequency_cm-1": 92, "speed_km_per_s": 5.9, "lifetime_ps": 13, "percent_of_heat": 1.8}], "heat_capacity_weighted_anharmonic_linewidth_percent_of_frequency": 1.8, "cubic_forces_at_classical_thermal_displacements_percent_of_harmonic": 15, "four_phonon_percent_of_heat_carrying_phonons_scattering": 9, "tunnelling_percent_of_conductivity": 6}, "ground_state": {"method": "r²SCAN+U", "program": "dft", "energy_above_hull_meV_per_atom": 75, "magnetic_order": "ferromagnetic", "kind_of_order_is_decided_in_this_method": false}, "notes_on_the_results": {"notes": ["The conductivity would be 9% higher without four-phonon scattering, and unchanged in the relaxation-time approximation.", "Our own correction for the longest sound waves, which phono3py's mesh samples poorly, gives 11% of the conductivity.", "The grains' walls are taken to scatter every phonon. The conductivity in grains includes 0.61 W/(m K) of tunnelling, which was calculated again with the walls' scattering added to the modes' widths. The values by axis within one grain include tunnelling.", "Tunnelling isn't calculated again for the mean values without four-phonon scattering and with one isotope of each element, but is held at 0.61 W/(m K).", "By the fitted force constants, the lowest optical mode at Γ is 219 cm⁻¹, moving the atoms mostly along c, with 68% of its kinetic energy on Co and 28% on O; and the lowest mode of the waves that double the cell, at q = (0, 0, 3/2), is 126 cm⁻¹, moving the atoms mostly perpendicular to c, with 65% of its kinetic energy on O, 21% on Si and 14% on B. A mode can be low because its atoms are heavy, so these shares needn't show which atom is held most loosely.", "A separate calculation of its harmonic spectrum, by frozen waves, found no imaginary mode at its own wavevectors.", "The remaining notes are on the crystal's structure and ground state.", "The magnetic order is undecided, since the lowest states are too close to rank with confidence.", "The gap depends on the order: in r²SCAN+U and on the same k-points, another state, with opposed spins and no net moment, has a gap that is 0.06 eV wider."]}, "run_times": {"this_property": ["Drawing of randomly displaced supercells: 3 s on 4 vCPUs (Intel Xeon).", "r²SCAN+U single point, 80 runs (spin-polarised): from 11 s (40 atoms, 12 k-points) to 71 s (50 atoms, 9 k-points) on 16 vCPUs, summing to 26 min.", "r²SCAN+U single point, 66 runs (spin-polarised): from 21 s (30 atoms, 12 k-points) to 2.5 min (50 atoms, 6 k-points) on 4 vCPUs, summing to 42 min.", "PBEsol+U single point, 5 runs (10 atoms, spin-polarised): from 4 s (4×4×4 k-mesh, light settings) to 10 s (448 k-points) on 4 vCPUs (AMD EPYC), summing to 30 s.", "PBEsol+U search for the lowest filling of the orbitals, 2 runs (10 atoms, spin-polarised, light settings): 3 s (36 k-points) and 13 s (32 k-points) on 4 vCPUs.", "PBEsol+U relaxation (10 atoms, 100 k-points, spin-polarised, 6 steps): 8 s on 4 vCPUs (AMD EPYC).", "PBEsol+U single point with band energies (10 atoms, 448 k-points, bands at 140 k-points, spin-polarised): 9 s on 16 vCPUs (Intel Xeon).", "PBEsol+U single point with band energies (10 atoms, 448 k-points, bands at 59 k-points, spin-polarised): 13 s on 4 vCPUs (AMD EPYC).", "PBEsol+U DFPT permittivity and Born charges with their ground state (10 atoms, 100 k-points, further k-points of its own for the field's response, spin-polarised): 25 s on 16 vCPUs (Intel Xeon).", "phono3py and FourPhonon, phonon Boltzmann transport with three-phonon scattering and randomly sampled four-phonon processes, after a fit of force constants to given forces (10 atoms, 1,089 three-phonon q-points): 4.3 min on 16 vCPUs (Intel Xeon).", "Together these used 11 vCPU-hours."]}}